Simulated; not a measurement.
{"formula": "C16H23N3O5", "space_group": "P1", "property": "band gap", "method": {"name": "HSE06, without phonons or spin–orbit coupling, but for the values that name the coupling", "program": "dft", "known_error": ""}, "notes": ["HSE06's band edges were sought on its k-mesh, at points where the ground state's bands lie at or near their edges, and where its own levels pointed to a narrower gap. So a place that symmetry doesn't fix is usually taken from those bands, and is only rough.", "Coordinates of k are in the reciprocal axes of the conventional cell."], "structure": {"cell": {"a": 5.285, "b": 5.594, "c": 14.055, "alpha": 80.27, "beta": 83.21, "gamma": 76.45}, "sites": [["C", "1a", 0, 0, 0], ["C", "1a", 0.007, 0.8815, 0.6069], ["C", "1a", 0.1087, 0.1661, 0.0522], ["C", "1a", 0.1461, 0.0897, 0.7227], ["C", "1a", 0.2122, 0.6768, 0.629], ["C", "1a", 0.2197, 0.8561, 0.1953], ["C", "1a", 0.2803, 0.3101, 0.9819], ["C", "1a", 0.3469, 0.8823, 0.7454], ["C", "1a", 0.3586, 0.3128, 0.32], ["C", "1a", 0.3804, 0.6752, 0.6978], ["C", "1a", 0.393, 0.5673, 0.3344], ["C", "1a", 0.6299, 0.5283, 0.3923], ["C", "1a", 0.7063, 0.6931, 0.8394], ["C", "1a", 0.8155, 0.882, 0.541], ["C", "1a", 0.8949, 0.3415, 0.1045], ["C", "1a", 0.9798, 0.089, 0.6539], ["H", "1a", 0.1266, 0.2492, 0.7594], ["H", "1a", 0.1061, 0.2324, 0.4242], ["H", "1a", 0.1594, 0.8657, 0.969], ["H", "1a", 0.1643, 0.4348, 0.9268], ["H", "1a", 0.2036, 0.3372, 0.272], ["H", "1a", 0.236, 0.5162, 0.5924], ["H", "1a", 0.2179, 0.6565, 0.3759], ["H", "1a", 0.3666, 0.4206, 0.0207], ["H", "1a", 0.4351, 0.1827, 0.9456], ["H", "1a", 0.5354, 0.5136, 0.7145], ["H", "1a", 0.4898, 0.8792, 0.4322], ["H", "1a", 0.5409, 0.208, 0.2884], ["H", "1a", 0.6054, 0.7714, 0.2225], ["H", "1a", 0.6322, 0.5252, 0.8664], ["H", "1a", 0.6532, 0.0437, 0.5327], ["H", "1a", 0.7963, 0.7434, 0.8966], ["H", "1a", 0.766, 0.241, 0.1528], ["H", "1a", 0.7786, 0.4726, 0.051], ["H", "1a", 0.8502, 0.661, 0.7777], ["H", "1a", 0.8268, 0.2518, 0.6348], ["H", "1a", 0.8675, 0.9034, 0.0484], ["H", "1a", 0.8929, 0.1146, 0.9404], ["H", "1a", 0.9778, 0.449, 0.1458], ["O", "1a", -0.0037, 0.8288, 0.2177], ["O", "1a", 0.2965, 0.0132, 0.1195], ["O", "1a", 0.2964, 0.1778, 0.4114], ["O", "1a", 0.4992, 0.8996, 0.8139], ["O", "1a", 0.7979, 0.3341, 0.3948], ["N", "1a", 0.4289, 0.7291, 0.2436], ["N", "1a", 0.6339, 0.7169, 0.4397], ["N", "1a", 0.8337, 0.6969, 0.4955]], "relaxed_in": "r²SCAN+rVV10", "starting_structure": "a measured one from the Crystallography Open Database"}, "values": {"band_gap_eV": 3.65, "gap_type": "indirect", "valence_top_at": "zone-boundary point k = (0, 0, 0.5)", "conduction_bottom_at": "zone-boundary point k = (0.5, 0, 0)", "least_direct_gap_eV": 3.84, "least_direct_gap_at": "near k = (0.33, −0.07, 0)", "band_gap_with_spin_orbit_eV": 3.65}, "ground_state": {"method": "r²SCAN+rVV10", "program": "dft", "energy_above_hull_meV_per_atom": 186, "band_gap_eV": 2.87, "magnetic_order": "none"}, "notes_on_the_results": {"notes": ["Spin–orbit coupling doesn't change the gap in r²SCAN on this structure, and so is taken not to change HSE06's."]}, "run_times": {"this_property": ["HSE06 single point with band energies (47 atoms, 24 k-points, bands at 5 k-points): 1.7 min on 16 vCPUs (Intel Xeon).", "r²SCAN single point, 2 runs (47 atoms): 11 s (24 k-points) and 42 s (120 k-points) on 16 vCPUs (Intel Xeon).", "r²SCAN single point with band energies, 2 runs (47 atoms, 24 k-points): 21 s (bands at 29 k-points) and 35 s (bands at 103 k-points) on 16 vCPUs (Intel Xeon).", "r²SCAN+SOC single point with band energies (47 atoms, 24 k-points, with a search for the band edges over many further k-points): 67 s on 16 vCPUs (AMD EPYC).", "Together these used 74 vCPU-minutes.", "Of these, the runs added for a study of the band edges with spin–orbit coupling (methods run: r²SCAN, r²SCAN+SOC) used 47 vCPU-minutes.", "A calculation may also rest on runs that weren't added for it."]}}